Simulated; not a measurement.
{"formula": "Sr2V3O8", "space_group": "C2/m", "property": "quasiparticle band gap", "method": {"name": "G₀W₀ from r²SCAN, without phonons or spin–orbit coupling, but for the values that name the coupling", "program": "VASP 6.6.1", "known_error": "In our tests on 16 magnetic insulators of 3d metals, G₀W₀ from r²SCAN missed the measured gap, mostly an optical one, by 0.35 eV on average and by 1.1 at worst, and was usually too narrow. Our tests of G₀W₀ on magnets broadened the response by 0.4 eV, and not by 0.1 as here, and didn't use VASP's spectral method."}, "notes": ["The d orbitals of V are filled as in the ground state, but neither r²SCAN nor G₀W₀ has a U.", "The least direct gap is taken within one spin.", "VASP gives the quasiparticle levels, in the ground state's magnetic order, and our own scripts extrapolate them in k-points and basis and interpolate them between k-points.", "Coordinates of k are in the reciprocal axes of the conventional cell.", "The remaining notes are on the crystal's structure and ground state.", "r²SCAN+U can choose the wrong magnetic order, or give one to a crystal that really has none.", "A U can give moments to a compound with one d electron that really has none, as it does the metal SrVO₃, and VO₂, whose ions really pair."], "caution": "Some of these results are doubtful; see the notes after them.", "values": {"band_gap_eV": 1.5, "gap_type": "indirect, but nearly direct", "valence_top_at": "Γ", "conduction_bottom_at": "zone-boundary point k = (0, 0, 0.5)", "least_direct_gap_eV": 1.58, "least_direct_gap_at": "zone-boundary point k = (0, 0, 0.5)", "numerical_error_eV": 0.09, "band_gap_with_spin_orbit_eV": 1.5, "band_gap_in_r²SCAN_eV": 0.63, "distance_between_the_two_spins'_valence_tops_eV": 2.52, "distance_between_the_two_spins'_conduction_bottoms_eV": 0.56, "quasiparticle_weight_at_valence_top": 0.63, "quasiparticle_weight_at_conduction_bottom": 0.66}, "structure": {"cell": {"a": 11.706, "b": 6.298, "c": 4.934, "beta": 110.93}, "sites": [["Sr", "4i", 0.2774, 0, 0.8377], ["V", "2a", 0, 0, 0], ["V", "4h", 0, 0.2707, 0.5], ["O", "4i", 0.096, 0, 0.3867], ["O", "4i", 0.3999, 0, 0.5292], ["O", "8j", 0.0959, 0.2153, 0.8792]], "relaxed_in": "r²SCAN+U (U = 1 eV on V)", "starting_structure": "a guess, made by putting other elements into another crystal's structure, and relaxing or resizing it with learned potentials"}, "ground_state": {"method": "r²SCAN+U", "program": "our DFT code", "energy_above_hull_meV_per_atom": 71, "band_gap_eV": 1.16, "magnetic_order": "ferromagnetic", "kind_of_order_is_decided_in_this_method": false}, "notes_on_the_results": {"notes": ["Both edges belong to the majority spin.", "The valence top of the majority spin lies 2.52 eV above the other spin's, and the conduction bottom of the majority spin lies 0.56 eV below the other spin's. The two bottoms lie 0.68 eV apart in r²SCAN+U and 0.65 eV apart in r²SCAN.", "By their charge within the atoms' spheres, the states at the top are 75% V d and 12% O p, and those at the bottom 67% V d and 15% O p. Those at the other spin's bottom are 69% V d and 12% O p. In these runs r²SCAN's own gap is 0.63 eV, and these two states lie 0.70 eV apart in it. The electrons' permittivity ε∞, in the RPA on r²SCAN's orbitals, is 4.9 on the finest mesh. The quasiparticles' weights Z are 0.63 at the top and 0.66 at the bottom.", "Convergence: meshes of 8 and 12 k-points, with the screening and the empty bands cut off at 100 eV, put the two edge states 1.60 eV apart. Extrapolating the mesh changes that by −0.03 eV, and extrapolating the basis by −0.07 eV. These steps are numerical, and only their sum is G₀W₀'s gap. The basis's effect was found on a coarse mesh, with cutoffs of up to 340 eV, and carried to these states by a fit on their orbitals. The gap's numerical error is about ±0.09 eV, mostly from the basis. The error of the conduction bottoms' distance is about ±0.09 eV.", "With spin–orbit coupling and the spins along c, the gap is 1.50 eV and the two spins' conduction bottoms lie 0.56 eV apart. The shifts are those of like states in PBEsol+U, at the edges' k-points and others near them in energy. They are found in a fixed potential, so any reordering of the d orbitals is left out. Self-consistent r²SCAN+U was tried first, but didn't finish, or didn't reach this state or find its like levels.", "The main G₀W₀ runs broaden the response by 0.1 eV, on 512 frequencies, and find the self-energy by VASP's spectral method, with their GW step on an unpatched build. Those for the basis's effect, of which only the differences are used, broaden it by 0.4 eV, on 128, without that method. The numerical error has no term for either broadening, which can leave the gap too wide where the starting gap is narrow.", "The numerical error leaves out that of the integral over frequency in the basis's runs, which is least accurate for empty d levels.", "The remaining notes are on the crystal's structure and ground state.", "The magnetic order is undecided, since the lowest states are too close to rank with confidence.", "The gap depends on the order: in r²SCAN+U and on the same k-points, another state, with opposed spins and no net moment, has a gap that is 0.06 eV wider."]}, "run_times": {"this_property": ["Our DFT code, r²SCAN+U single point with band energies (13 atoms, 240 k-points, bands at 3 k-points, spin-polarised): 16 s on 16 vCPUs (AMD EPYC)."]}}